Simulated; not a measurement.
{"formula": "IrPdSi2", "space_group": "Pmc2_1", "property": "Bader charges", "method": {"name": "r²SCAN, with Bader's analysis of the density", "program": "our DFT code", "known_error": "In our tests on over 100 crystals, our DFT code's and VASP's mean charges of an element differed by 0.01 e in the median, and by about 0.3 e at most, in perchlorates, where our DFT code's match a calculation with all the electrons."}, "notes": ["Sites are numbered by element in the order of the structure's list, and are given only where an element's atoms differ by 0.05 e or more.", "A Bader charge is not an oxidation state: in a salt it's usually smaller, and in an alloy it also counts how the atoms share the space.", "Our own script averages the atoms' charges, and gives any maximum of the density on a bond between two like atoms of a non-metal or metalloid to those atoms.", "Electrons between the atoms, as in an electride, count as an atom's unless the density has a maximum there.", "The values leave out spin–orbit coupling."], "values": {"mean_charges_e": {"Ir": -1.38, "Pd": -0.63, "Si": 1.01}, "charges_of_unlike_sites_e": {"Si1": 0.92, "Si2": 1.09}, "mean_basin_volumes_Å3": {"Ir": 19.7, "Pd": 16.8, "Si": 10.7}}, "structure": {"cell": {"a": 3.476, "b": 6.106, "c": 5.468}, "sites": [["Ir", "2a", 0, 0.0511, 0], ["Pd", "2b", 0.5, 0.4475, -0.0009], ["Si", "2a", 0, 0.3164, 0.3233], ["Si", "2b", 0.5, 0.1648, 0.6825]], "relaxed_in": "r²SCAN", "starting_structure": "a calculated one from the Open Quantum Materials Database"}, "ground_state": {"method": "r²SCAN", "program": "our DFT code", "energy_above_hull_meV_per_atom": 21, "magnetic_order": "none"}, "run_times": {"this_property": ["Our DFT code, r²SCAN single point with Bader charges (8 atoms, 756 k-points): 55 s on 4 vCPUs (AMD EPYC)."]}}